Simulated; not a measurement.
{"formula": "Y2AgAu6", "space_group": "C2/m", "property": "orbital make-up of the electronic states", "method": {"name": "r²SCAN, with Löwdin's projections of the states", "program": "our DFT code", "known_error": "In our tests on 61 crystals, our DFT code and VASP agreed within 0.05 eV on a centre and 1 point on a share nine times in ten, but another choice of orbitals often changes a share by 10 to 60% of itself, and typically moves a centre by 0.1 eV, or by 0.3 for an early metal's d and 0.7 for a metal's p."}, "notes": ["Our DFT code projects the states on free atoms' orbitals, made orthogonal by Löwdin's method, and our own script averages over energy, so counts and shares are approximate.", "A shell's centre is the mean energy of the middle 80% of its filled states, over all its element's atoms, and its marks are the means around their 10% and 90% points. Its count includes its share of the bonds, so a formally empty shell has one too.", "Energies are from the Fermi level, and states are counted down to −12 eV, or −17 for Y 4d. A shell may have gaps between its marks, so its centre is a mean and needn't be a level. Weight in a distant band can pull a mark far out, and the centre too.", "Densities of states are of both spins, and are converged to about 5%, except beside narrow peaks and in dips. Those at the Fermi level are averaged over about 0.1 eV, so beside a steep edge they take in its tail.", "The d shell of Y is wide enough to take in part of the neighbours' states, so its weight in the filled states and at the Fermi level can be too high.", "These states are calculated without spin–orbit coupling, which would split Au 5d."], "caution": "Some of these results are doubtful; see the notes after them.", "structure": {"cell": {"a": 5.163, "b": 15.686, "c": 5.136, "beta": 119.8}, "sites": [["Y", "4g", 0, 0.158, 0], ["Ag", "2c", 0, 0, 0.5], ["Au", "4i", 0.3539, 0, 0.1811], ["Au", "8j", 0.1652, 0.3298, 0.3267]], "relaxed_in": "r²SCAN", "starting_structure": "a calculated one from the Alexandria database"}, "values": {"filled_shells": {"Y 4d": {"electrons_per_atom": 2.3, "centre_eV": -3.06, "lower_mark_eV": -6.1, "upper_mark_eV": -0.3}, "Ag 4d": {"electrons_per_atom": 9.9, "centre_eV": -4.39, "lower_mark_eV": -5.8, "upper_mark_eV": -3.1}, "Au 5d": {"electrons_per_atom": 9.7, "centre_eV": -4.59, "lower_mark_eV": -5.9, "upper_mark_eV": -3.2}}, "states_at_the_fermi_level_per_eV_per_atom": 0.44, "mean_states_per_eV_per_atom_in_ranges_from_the_fermi_level": {"−1.5 to 0 eV": 0.33, "−0.3 to 0 eV": 0.43, "0 to 0.3 eV": 0.46, "0 to 1.5 eV": 0.35}, "shares_at_the_fermi_level_percent": {"Y 4d": 43, "Au 5d": 9, "Ag 4d": 1, "the rest": 47}, "states_at_the_fermi_level_per_eV_per_atom_of_its_element": {"Y 4d": 0.85, "Ag 4d": 0.056, "Au 5d": 0.058}}, "ground_state": {"method": "r²SCAN", "program": "our DFT code", "energy_above_hull_meV_per_atom": 99, "magnetic_order": "none"}, "notes_on_the_results": {"notes": ["Within 1.5 eV of the Fermi level the density of states, per eV and atom and averaged over about 0.1 eV, is highest (0.46) at +0.20 eV. Within 1.5 eV of the Fermi level it is lowest (0.26) at +1.30 eV.", "The rest of the states lies in shells that aren't named, such as most elements' outer s, or in no orbital, as between the atoms. At the Fermi level it is so large that the named shells are a poor description. Most metals' empty p shells aren't projected on, so their neighbours' counts and shares take in part of that weight."]}, "run_times": {"this_property": ["Our DFT code, r²SCAN single point with density of states (9 atoms, 8×8×8 k-mesh, 15×15×15 k-mesh for the density of states): 1.8 min on 16 vCPUs (Intel Xeon)."]}}